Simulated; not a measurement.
{"formula": "Cu14AuZn", "space_group": "Amm2", "property": "relaxed structure and formation energy", "method": {"name": "r²SCAN", "program": "dft", "known_error": "On alloys and other crystals with few anions or none in our tests, it missed measured formation enthalpies by 0.05 eV per atom and volumes by 1.5% on average. Its competing phases and elements may have used any of our builds. Put on one zero, their energies agreed within 0.13 meV per atom in nine of ten, but about one magnetic run in fifty ended in another state."}, "notes": ["A learned potential took the relaxation's first steps, and DFT finished it. No distortion of lower symmetry was looked for, except any that an order of spins or orbitals brings, so the crystal may be unstable against one.", "The values with spin–orbit coupling rest on a further run, with no atom moved. All the others leave it out.", "The hull is built from a list of measured and predicted phases of these elements, in the same method. Most of those were relaxed by a learned potential and then loosely by DFT, which in a few left the potential's cell as it was.", "In our tests the cohesive energies of 22 transition metals missed by 0.4 eV per atom on average, and a compound carries its elements' errors in proportion.", "The states at the Fermi level are averaged over about 0.1 eV.", "A label such as Cu1 counts that element's sites, in the structure's order.", "The formation energy is relative to fcc Cu, fcc Au and hcp Zn.", "Our list of phases has no other structure of this formula, so none was compared."], "values": {"formation_energy_eV_per_atom": -0.011, "energy_above_hull_meV_per_atom": 20, "cohesive_energy_eV_per_atom": 3.72, "band_gap_eV": 0.0, "states_at_fermi_level_per_eV_per_atom": 0.29, "unenhanced_sommerfeld_coefficient_mJ_per_K2_per_mol_of_atoms": 0.68, "density_g_per_cm3": 9.96, "volume_Å3_per_atom": 12.01, "magnetic_order": "none", "formation_energy_with_spin_orbit_eV_per_atom": -0.016, "band_gap_with_spin_orbit_eV": 0.0, "states_at_fermi_level_with_spin_orbit_per_eV_per_atom": 0.29, "dimensions_of_bonding": 3, "is_polar": true, "nearest_neighbours_Å": {"Cu–Cu": 2.5, "Cu–Zn": 2.56, "Cu–Au": 2.57}, "neighbours": {"Cu1, Cu2 and Cu5": "12 Cu at 2.50 to 2.59 Å [anticuboctahedron]", "Cu3": "11 Cu at 2.51 to 2.62 Å and 1 Au at 2.64 Å [cuboctahedron]", "Cu4": "11 Cu at 2.55 to 2.59 Å and 1 Zn at 2.60 Å [cuboctahedron]", "Cu6": "2 Zn at 2.56 and 2.57 Å, 2 Au at 2.57 Å and 8 Cu (2 at 2.57, 2 at 2.59 and 4 at 2.62 Å) [anticuboctahedron]", "Cu7": "10 Cu at 2.50 to 2.62 Å, 1 Zn at 2.63 Å and 1 Au at 2.64 Å [cuboctahedron]", "Au": "10 Cu (4 at 2.57 and 6 at 2.64 Å) and 2 Zn at 2.57 Å [anticuboctahedron]", "Zn": "10 Cu at 2.56 to 2.63 Å and 2 Au at 2.57 Å [anticuboctahedron]"}, "lowest_mixture_of_other_formulas": [{"formula": "Cu", "share_of_atoms": 0.75}, {"formula": "Cu2AuZn", "space_group": "P4/mmm", "share_of_atoms": 0.25, "formation_energy_eV_per_atom": -0.124, "structure_is_from": "Alexandria"}], "energy_above_that_mixture_meV_per_atom": 20}, "structure": {"cell": {"a": 8.403, "b": 5.144, "c": 8.889}, "sites": [["Cu", "2a", 0, 0, 0], ["Cu", "2a", 0, 0, 0.4989], ["Cu", "4c", 0.2421, 0, 0.6633], ["Cu", "4c", 0.2474, 0, 0.1651], ["Cu", "4d", 0, 0.2483, 0.2486], ["Cu", "4e", 0.5, 0.2499, 0.583], ["Cu", "8f", 0.2414, 0.2469, 0.4174], ["Au", "2b", 0.5, 0, 0.8332], ["Zn", "2b", 0.5, 0, 0.3334]], "relaxed_in": "r²SCAN", "before_relaxation": {"source": "a calculated one from the Alexandria database", "space_group": "Amm2", "cell": {"a": 8.449, "b": 5.243, "c": 9.053}, "sites": [["Cu", "2a", 0, 0, 0], ["Cu", "2a", 0, 0, 0.4992], ["Cu", "4c", 0.2427, 0, 0.6633], ["Cu", "4c", 0.2473, 0, 0.1654], ["Cu", "4d", 0, 0.2486, 0.2488], ["Cu", "4e", 0.5, 0.2499, 0.5835], ["Cu", "8f", 0.2417, 0.2464, 0.4181], ["Au", "2b", 0.5, 0, 0.8337], ["Zn", "2b", 0.5, 0, 0.3339]]}}, "notes_on_the_results": {"notes": ["The relaxed crystal is itself among the listed phases, one from Alexandria.", "No lower state came from starting with parallel spins."]}, "run_times": {"relaxation_and_ground_state": ["The learned potential PET-MAD, first guess at the structure, which DFT may not use (16 atoms): 15 s on 4 vCPUs (AMD EPYC).", "r²SCAN single point, 2 runs (16 atoms): 26 s (48 k-points, spin-polarised) and 30 s (180 k-points, light settings) on 4 vCPUs (Intel Xeon).", "r²SCAN single point, 3 runs (16 atoms): from 15 s (180 k-points, spin-polarised, light settings) to 66 s (1,080 k-points) on 16 vCPUs (Intel Xeon), summing to 1.9 min.", "r²SCAN relaxation, 2 runs (16 atoms): 36 s (180 k-points, 5 steps) and 2.1 min (1,080 k-points, 4 steps) on 16 vCPUs (Intel Xeon).", "r²SCAN single point with band energies (16 atoms, 256 k-points, bands at 222 k-points): 65 s on 16 vCPUs (Intel Xeon).", "r²SCAN single point with density of states (16 atoms, 108 k-points, 864-point k-mesh for the density of states): 39 s on 16 vCPUs (Intel Xeon).", "r²SCAN+SOC single point with density of states (16 atoms, 108 k-points, 864-point k-mesh for the density of states): 4.4 min on 16 vCPUs (Intel Xeon).", "Together these used 2.9 vCPU-hours."]}}